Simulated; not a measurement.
{"formula": "KScCu2P2", "space_group": "P-3m1", "property": "orbital make-up of the electronic states", "method": {"name": "r²SCAN, with Löwdin's projections of the states", "program": "our DFT code", "known_error": "In our tests on 61 crystals, our DFT code and VASP agreed within 0.05 eV on a centre and 1 point on a share nine times in ten, but another choice of orbitals often changes a share by 10 to 60% of itself, and typically moves a centre by 0.1 eV, or by 0.3 for an early metal's d and 0.7 for a metal's p."}, "notes": ["Our DFT code projects the states on free atoms' orbitals, made orthogonal by Löwdin's method, and our own script averages over energy, so counts and shares are approximate.", "A shell's centre is the mean energy of the middle 80% of its filled states, over all its element's atoms, and its marks are the means around their 10% and 90% points. Its count includes its share of the bonds, so a formally empty shell has one too.", "Energies are from the Fermi level, and states are counted down to −12 eV, or −17 for K 3p, Sc 3d and P 3p. A shell may have gaps between its marks, so its centre is a mean and needn't be a level. Weight in a distant band can pull a mark far out, and the centre too.", "Densities of states are of both spins, and are converged to about 5%, except beside narrow peaks and in dips. Those at the Fermi level are averaged over about 0.1 eV, so beside a steep edge they take in its tail.", "The empty d shell of K isn't projected on, though those of Ca, Sr and Ba are. So the other atoms' figures take in part of that weight, and can read up to about a fifth higher than they would beside one of those three.", "The rest of the states lies in shells that aren't named, such as most elements' outer s, or in no orbital, as between the atoms. Most metals' empty p shells aren't projected on, so their neighbours' counts and shares take in part of that weight.", "The d shell of Sc is wide enough to take in part of the neighbours' states, so its weight in the filled states and at the Fermi level can be too high."], "values": {"filled_shells": {"K 3p": {"electrons_per_atom": 6.0, "centre_eV": -15.26, "lower_mark_eV": -15.4, "upper_mark_eV": -15.2}, "Sc 3d": {"electrons_per_atom": 1.9, "centre_eV": -3.15, "lower_mark_eV": null, "upper_mark_eV": -1.0}, "Cu 3d": {"electrons_per_atom": 9.7, "centre_eV": -3.73, "lower_mark_eV": -4.9, "upper_mark_eV": -2.3}, "P 3p": {"electrons_per_atom": 4.4, "centre_eV": -3.63, "lower_mark_eV": -5.9, "upper_mark_eV": -1.4}}, "states_at_the_fermi_level_per_eV_per_atom": 0.19, "mean_states_per_eV_per_atom_in_ranges_from_the_fermi_level": {"−1.5 to 0 eV": 0.31, "−0.3 to 0 eV": 0.083, "0 to 0.3 eV": 0.25, "0 to 1.5 eV": 0.33}, "shares_at_the_fermi_level_percent": {"Sc 3d": 53, "P 3p": 19, "Cu 3d": 8, "the rest": 20}, "states_at_the_fermi_level_per_eV_per_atom_of_its_element": {"Sc 3d": 0.61, "Cu 3d": 0.045, "P 3p": 0.11}}, "structure": {"cell": {"a": 3.927, "c": 8.455}, "sites": [["K", "1a", 0, 0, 0], ["Sc", "1b", 0, 0, 0.5], ["Cu", "2d", "1/3", "2/3", 0.2989], ["P", "2d", "1/3", "2/3", 0.697]], "relaxed_in": "r²SCAN", "starting_structure": "a calculated one from the Alexandria database"}, "ground_state": {"method": "r²SCAN", "program": "our DFT code", "energy_above_hull_meV_per_atom": 0, "magnetic_order": "none"}, "notes_on_the_results": {"notes": ["Part of Sc 3d lies far down, among the s bands, which pull its lower mark down to −8.0 eV, so that isn't given as a value.", "Within 1.5 eV of the Fermi level the density of states, per eV and atom and averaged over about 0.1 eV, is highest (1.30) at −1.40 eV. It stays above half of that from −1.58 to −1.27 eV, which reaches beyond those 1.5 eV. Within 1.5 eV of the Fermi level it is lowest (0.049) at −0.25 eV."]}, "run_times": {"this_property": ["Our DFT code, r²SCAN single point with density of states (6 atoms, 500 k-points, 2,888-point k-mesh for the density of states): 15 s on 16 vCPUs (Intel Xeon)."]}}